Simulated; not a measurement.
{"film": "amorphous In–Ga oxide (In:Ga = 1:2)", "defect": "one H in an oxygen vacancy", "method": "Plane-wave PAW DFT in VASP 6.6.1, with the potentials In_d, Ga_d_GW, Zn, O and H, at 450 eV, in a periodic amorphous cell of about 72 metal atoms, made self-consistent at the one k-point (¼, ¼, ¼). Each run begins with a rough one in PBEsol, which in a charged cell gives a BRMIX warning, as it starts from neutral atoms. Every run is a single point at a structure that r²SCAN relaxed in our DFT code, in a cell that a learned potential had quenched. A defect's structure is a minimum from a search about one site. It needn't be the lowest there, nor its charge the stable one. The cell has one defect for about 100 O, and a uniform background cancels any charge. Its O are matched to the perfect film's by the least movement, which also names any vacant site, and a distance from the defect is from the nearest of that site and its H. r²SCAN and LAK are meta-GGAs, and HSE06 is a screened hybrid. A shift is a core electron's binding energy, as XPS sees it, less its element's mean in the perfect cell. An initial-state shift has no hole, and is that of the depth of r²SCAN's 1s level, for the metals too. A shift with the hole comes from the cost in total energy of taking an electron from one atom's O 1s, In 3d, Ga 2p or Zn 2p shell and out of the cell, while the valence electrons relax, without spin, and the atoms and the other core electrons are held. That cost less the 1s level's depth is set against its mean over eight O, or two atoms of that metal, drawn at random from the perfect cell, and the difference is added to the initial-state shift. A defect's cell is aligned with the perfect one on the levels of the half of the atoms that lie furthest from the defect. The atoms described are any hydroxyl's O, the nearest metal to any H on metal and, where electrons are trapped, the nearby metal or pair of metals whose spheres gain most s electrons in r²SCAN. Beside an H, those must also match the metals that hold the electrons in our DFT code. If that leaves no O or no metal, the most changed one is added, which is that within 4 Å whose 1s level the defect moves most, up or down. In, Ga and Zn count as bonded to O within 2.65, 2.35 and 2.5 Å, and to H within 2.45, 2.2 and 2.25, and H to O within 1.3.", "film's_making": "The film is modelled by 8 cubic, periodic and stoichiometric cells of 180 atoms, with no surface and no hydrogen of their own. A learned potential cooled each from a melt, at 10 K/ps from 1,900 to 700 K, at no pressure. r²SCAN relaxed the cells to zero pressure, though a cube keeps a shear stress of about 1 GPa, and aged them: it put a vacancy (neutral, and +2) or a proton at each O, or a hydride beside each metal atom, relaxed, undid that and relaxed again, and kept any form that was over 0.04 eV lower with no O–O or metal–metal bond. A wider search can still find lower ones. A sputtered or ALD film isn't made so, and its structure may differ.", "known_errors": "An initial-state shift can have the wrong sign beside a defect: in our first 450 or so defects, r²SCAN's hole added 0.4 to 1.0 eV at a hydroxyl, and took 0.3 to 1.0 eV from a metal with trapped electrons, 0.2 ± 0.1 from a hydride's metal and 0.1 ± 0.2 from an O beside a vacancy. Beside a charged defect that was alone, with no free carriers, the shifts would be roughly 0.2 eV higher for each positive charge and lower for each negative one, which can be 100% of them, and that isn't added. The few drawn atoms leave the zero of the shifts with a hole unsure by about 0.04 eV, or 8% of a shift of 0.5 eV. In five defects' cells, a cutoff of 600 eV or four k-points moved r²SCAN's shifts by at most 0.01 eV, or 2% of their mean size. Between gases, such shifts were within about 5% of those of PySCF with all electrons, though each metal had only two or three gases. No larger cell was tried, and no second code has repeated a film.", "lab_check": "Against hydroxyls' measured O 1s shifts in eight crystalline hydroxides and oxyhydroxides, r²SCAN's were 14% (0.16 eV) off on average, mostly too small, which passes our bar of 25%. LAK's and HSE06's were 12% off. In amorphous InGaZnO₄, ZnGa₂O₄ and ZnAl₂O₄, seven separations of O 1s from a metal's line, less the same in that metal's own oxide, were 92% (0.23 eV) off in r²SCAN, which misses that bar, though the sources themselves scatter by 0.1 to 0.3 eV. The shifts of metal–metal bonds in GaSe and InSe had the right sign and were 33% too small, but are too few for a test. No shift at a vacancy or a hydride was checked.", "series": "XPS shifts: single H atoms in oxygen vacancies in amorphous In–Ga oxide (In:Ga = 1:2)", "cell": {"name": "cell 6, site 160", "atoms_with_no_defect": "In24 Ga48 O108", "side_Å": 13.07, "film's_density_g/cm³": 5.82}, "charge": "−1", "hydrogen_is": "H on metal", "metals_about_the_vacant_site_in_the_perfect_film": "InGa3", "atoms_within_4_Å_of_the_defect_or_described_below,_by_their_numbers_in_this_cell,_xyz_in_Å": "the vacant site: 1.98 0.94 0.62; H 179: 0.00 0.00 0.00; Ga 47: 1.27 1.36 2.01; Ga 64: 1.66 2.27 -0.41; In 23: 1.07 -1.31 -0.61; In 2: -1.20 0.85 -1.52; Ga 52: 4.28 0.99 0.85; O 132: 0.45 -0.15 -2.44; O 170: -2.50 -0.29 0.11; O 163: -0.48 0.90 2.33; O 141: -0.22 2.51 -0.55; O 104: -0.51 -2.57 0.51; O 120: 4.19 1.13 -0.95; Ga 42: -2.14 0.75 1.58; O 89: 3.95 2.16 2.21; O 110: 1.98 -1.83 1.32; O 127: 2.12 0.44 3.44; O 121: 2.59 3.87 0.14; O 74: 1.39 3.20 2.59; Ga 48: -2.26 -2.11 0.20; O 156: 3.03 -1.39 -1.35; O 112: 2.12 2.36 -2.29; Ga 27: 3.08 3.77 1.93; O 81: 4.77 -0.63 1.52; O 138: -2.22 -0.74 -2.53; Ga 65: 0.60 -2.83 1.98; O 99: 0.51 -2.66 -2.26; Ga 39: -0.78 -1.66 -3.23; Ga 46: 4.07 -0.18 -2.40; Ga 37: 1.05 1.28 -3.50; O 93: -3.07 2.21 0.98; O 83: -0.64 2.04 -3.35", "about_this_form": ["A wider search in r²SCAN has since found a lower form at this site and charge.", "Its H is bonded as at charge +1, and metals nearby trap the two further electrons. Except in Ga-rich films with no In, such forms nearly always lie over their site's form at +1 in HSE06, even with the Fermi level at the conduction edge."], "atoms": [{"line": "O 1s of atom 132", "is": "the most changed O within 4 Å", "neighbours_(and_how_many_O_each_metal_has)": "Ga at 1.87 Å (5 O), Ga at 2.10 Å (5 O), In at 2.14 Å (6 O), In at 2.26 Å (5 O)", "from_the_defect_Å": 2.49, "in_the_perfect_film": "Ga at 2.00 Å (5 O), In at 2.08 Å (6 O), In at 2.10 Å (6 O)", "moved_from_there_Å": 0.9, "initial-state_shift_in_r²SCAN_eV": -0.73, "of_which_the_change_from_the_perfect_film_eV": -0.6, "shift_with_the_hole_eV": {"r²SCAN": -0.95, "LAK": -0.99, "HSE06": -0.98}}, {"line": "In 3d of atom 23", "is": "the nearest metal to an H on metal", "neighbours": "O at 2.10, 2.19, 2.20, 2.26 and 2.30 Å; H at 1.80 Å; nearest metal Ga at 3.03 Å", "from_the_defect_Å": 1.8, "in_the_perfect_film": "O at 2.07, 2.08, 2.12, 2.21, 2.32 and 2.54 Å; nearest metal Ga at 3.01 Å", "moved_from_there_Å": 0.26, "initial-state_shift_in_r²SCAN_eV": -0.25, "of_which_the_change_from_the_perfect_film_eV": -0.33, "shift_with_the_hole_eV": {"r²SCAN": -0.43, "LAK": -0.43, "HSE06": -0.47}}, {"line": "Ga 2p of atom 64", "is": "a metal with a share of the trapped electrons", "neighbours": "O at 1.90, 1.93 and 1.94 Å; nearest metal Ga at 2.62 Å", "from_the_defect_Å": 1.71, "in_the_perfect_film": "O at 1.86, 1.87, 1.90 and 1.94 Å; nearest metal Ga at 3.00 Å", "moved_from_there_Å": 0.29, "s_electrons_gained_in_r²SCAN": 0.12, "initial-state_shift_in_r²SCAN_eV": 0.3, "of_which_the_change_from_the_perfect_film_eV": 0.02, "shift_with_the_hole_eV": {"r²SCAN": -0.25, "LAK": -0.23, "HSE06": -0.25}}, {"line": "Ga 2p of atom 47", "is": "a metal with a share of the trapped electrons", "neighbours": "O at 1.84, 1.90 and 1.93 Å; nearest metal Ga at 2.62 Å", "from_the_defect_Å": 1.62, "in_the_perfect_film": "O at 1.80, 1.83, 1.86 and 1.90 Å; nearest metal Ga at 3.09 Å", "moved_from_there_Å": 0.3, "s_electrons_gained_in_r²SCAN": 0.06, "initial-state_shift_in_r²SCAN_eV": -0.07, "of_which_the_change_from_the_perfect_film_eV": 0.14, "shift_with_the_hole_eV": {"r²SCAN": -0.6, "LAK": -0.62, "HSE06": -0.62}}], "other_atoms_within_4_Å": {"columns": "the atom (and its neighbours), its distance from the defect in Å, its initial-state shift in r²SCAN, and the change in that from the perfect film, in eV", "rows": ["In 2 (6 O and 1 H, was 6 O) 2.11 -0.28 0.11", "Ga 52 (4 O, was 5 O) 2.30 0.41 0.29", "O 170 (InGa2) 2.52 0.18 -0.24", "O 163 (InGa2) 2.55 -0.38 -0.16", "O 141 (InGa2) 2.58 -0.10 -0.16", "O 104 (InGa2) 2.67 -0.27 -0.49", "O 120 (InGa2) 2.72 0.09 0.28", "Ga 42 (4 O) 2.77 -0.19 -0.11", "O 89 (InGa2) 2.81 0.42 0.27", "O 110 (In2Ga) 2.85 -0.72 -0.11", "O 127 (InGa2) 2.87 -0.29 -0.05", "O 121 (Ga3) 3.03 0.44 0.04", "O 74 (Ga3) 3.06 -0.30 -0.11", "Ga 48 (4 O) 3.09 0.25 -0.26", "O 156 (InGa2) 3.23 -0.20 -0.01", "O 112 (Ga3) 3.24 0.26 0.04", "Ga 27 (4 O, was 5 O) 3.31 0.10 0.03", "O 81 (InGa2) 3.32 0.19 0.10", "O 138 (In2Ga) 3.45 -0.52 -0.32", "Ga 65 (4 O) 3.51 -0.25 -0.17", "O 99 (InGa2) 3.52 -0.16 -0.55", "Ga 39 (5 O, was 4 O) 3.72 -0.34 -0.35", "Ga 46 (5 O) 3.83 -0.01 0.06", "Ga 37 (5 O) 3.87 -0.43 -0.30", "O 93 (Ga3) 3.91 -0.11 -0.03", "O 83 (InGa2) 3.97 -1.13 -0.27"]}, "initial-state_shifts_in_r²SCAN_of_the_cell's_107_O": {"mean_change_from_the_perfect_film_of_the_18_within_4_Å_eV": -0.13, "greatest_eV": {"here": 0.89, "at_the_same_sites_in_the_perfect_film": 0.97}, "number_over_+0.8_eV": {"here": 2, "at_the_same_sites_in_the_perfect_film": 2}}, "rough_addition_to_the_shifts_beside_the_defect_if_it_were_alone,_with_no_background_or_free_carriers,_as_a_point_charge_in_the_film's_calculated_static_permittivity_eV": -0.2, "mean_seconds_for_one_hole_on_16_vCPUs,_with_the_last_two_starting_from_r²SCAN's_orbitals": {"the start in PBEsol": 248, "r²SCAN": 411, "LAK": 493, "HSE06": 2694}, "run_times": ["r²SCAN ground state, with core levels and field gradients, in VASP, 2 runs (180 atoms): 677 to 742 s each on 16 vCPUs (AMD EPYC, Intel Xeon).", "single points with a core hole in r²SCAN, then LAK, then HSE06, in VASP, 4 runs (180 atoms): 3,485 to 4,225 s each on 16 vCPUs (AMD EPYC, Intel Xeon).", "LAK ground state, with core levels and field gradients, in VASP (180 atoms): 927 s on 16 vCPUs (AMD EPYC).", "HSE06 ground state, with core levels and field gradients, in VASP (180 atoms): 3,309 s on 16 vCPUs (AMD EPYC)."]}